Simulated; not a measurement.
{"formula": "Sr2Pd3Al9", "space_group": "C2/c", "property": "Bader charges", "method": {"name": "r²SCAN, with Bader's analysis of the density", "program": "our DFT code", "known_error": "In our tests on over 100 crystals, our DFT code's and VASP's mean charges of an element differed by 0.01 e in the median, and by about 0.3 e at most, in perchlorates, where our DFT code's match a calculation with all the electrons."}, "notes": ["Sites are numbered by element in the order of the structure's list, and are given only where an element's atoms differ by 0.05 e or more.", "A Bader charge is not an oxidation state: in a salt it's usually smaller, and in an alloy it also counts how the atoms share the space.", "Our own script averages the atoms' charges, and gives any maximum of the density on a bond between two like atoms of a non-metal or metalloid to those atoms.", "Electrons between the atoms, as in an electride, count as an atom's unless the density has a maximum there."], "values": {"mean_charges_e": {"Sr": 1.19, "Pd": -3.1, "Al": 0.77}, "charges_of_unlike_sites_e": {"Al1": 0.53, "Al2": 0.86, "Al3": 0.98, "Al4": 0.53, "Al5": 0.82}, "mean_basin_volumes_Å3": {"Sr": 17.4, "Pd": 31.3, "Al": 13.7}}, "structure": {"cell": {"a": 13.449, "b": 7.707, "c": 10.714, "beta": 114.91}, "sites": [["Sr", "8f", 0.1686, 0.0834, 0.2493], ["Pd", "4c", 0.25, 0.25, 0], ["Pd", "8f", 0.0849, 0.2442, 0.5004], ["Al", "4e", 0, 0.3783, 0.25], ["Al", "8f", 0.0595, 0.088, 0.9264], ["Al", "8f", 0.0978, 0.4167, 0.0472], ["Al", "8f", 0.1001, 0.3209, 0.7472], ["Al", "8f", 0.2231, 0.4194, 0.4298]], "relaxed_in": "r²SCAN", "starting_structure": "a calculated one from the Alexandria database"}, "ground_state": {"method": "r²SCAN", "program": "our DFT code", "energy_above_hull_meV_per_atom": 3, "magnetic_order": "none"}, "run_times": {"this_property": ["Our DFT code, r²SCAN single point with Bader charges (28 atoms, 196 k-points): 48 s on 16 vCPUs (AMD EPYC)."]}}